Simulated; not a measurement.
{"material": "amorphous Ti₆₄Hf₁₄Nb₁₃Si₉ oxide", "nominal_atomic_percent": {"Hf": 4.57, "Nb": 4.24, "O": 67.37, "Si": 2.94, "Ti": 20.88}, "how_its_cells_were_made": "The learned potential PET-MAD-S 1.6 cooled 6 melts of about 100 atoms (starting temperature 3000 to 3300 K) at 66 to 74 K/ps, with its pressure corrected to DFT's, to 45% of their starting temperature, and then to 300 K in a few ps. VASP, in r²SCAN+rVV10 without spin, then relaxed each glass's atoms and volume at 0 K. Springs kept the hot anions from pairing. So fast a quench leaves more disorder than a real glass has, and the composition may really crystallise or unmix.", "cells": 6, "density": {"method": "The volume that VASP's r²SCAN+rVV10 gave after the learned potential's quench.", "known_error": "It was 4% from the measured density (root mean square) in 45 oxide glasses and dense films.", "g_per_cm3": 4.71}, "thermal_conductivity": {"method": "Calculated by the harmonic theory of Allen and Feldman, in r²SCAN+rVV10 without spin, by our plane-wave PAW DFT code. That relaxed each cell's atoms again at its volume, to 0.003 eV/Å, and found its force constants by perturbation theory, at 500 eV and Γ. They were interpolated to 4×4×4 wavevectors, with the long-ranged forces of the Born charges. A mode's diffusivity sums its couplings to the others by the heat flux, and we gave that sum's delta function a Gaussian's standard deviation of 1.2 to 1.3 meV, which is four spacings of the lower half of the modes. The modes have Bose–Einstein statistics, and the structure is frozen at every temperature. Anharmonicity, the long free paths of sound waves, any electrons' heat and a film's interfaces are left out.", "known_error": "It usually reads low, and it failed its check on films. For about 55 bulk oxide glasses at room temperature, it gave a median 0.8 of the measured value, and 0.65 to 1.1 for eight in ten. About a quarter of those were measured as diffusivities, which we multiplied by our own heat capacities. For 19 oxide and nitride films the median was 0.8 too, but that range was 0.5 to 1.6, and it predicted the changes between one laboratory's films no better than assuming none. In–Zn and In–Ga–Zn oxides read 0.45 to 0.75, and no oxide of Hf or Zr could be checked. Other temperatures are nearly unchecked, and the cold values can be much lower still, as Si₃N₄'s was at 100 K.", "numerical_tests": "In tests on three to fourteen oxide cells each, other k-points, a higher cutoff or HSE06 moved the value at 300 K by under 2%. Twice the atoms moved Al₂O₃'s by 2%, and SiO₂'s by −1 ± 8%. VASP's force constants, with our own sum, agreed within 3% in two cells.", "at_300_k_w_per_m_k": 0.994, "its_standard_error_over_the_cells": 0.02, "by_cell_at_300_k_w_per_m_k": {"1": 0.953, "2": 0.987, "3": 0.936, "4": 1.01, "5": 1.04, "6": 1.03}, "thermal_diffusivity_at_300_k_mm2_per_s": 0.396, "by_temperature_w_per_m_k": {"100 K": 0.444, "150 K": 0.649, "200 K": 0.801, "250 K": 0.912, "300 K": 0.994, "400 K": 1.1, "500 K": 1.16, "600 K": 1.2}}, "minimum_thermal_conductivity": {"method": "Cahill and Pohl's formula, for comparison, with the speeds of sound from Voigt's averages of VASP's r²SCAN+rVV10 elastic constants. For those a learned potential proposed how the ions follow a strain.", "known_error": "For about 75 oxides and nitrides, the value at 300 K was a median 1.0 times the measured one, and 0.7 to 1.6 for eight in ten. Such cells' Young's moduli average about a fifth under the measured ones, so the speeds are probably a tenth low.", "longitudinal_and_transverse_speeds_km_per_s": [5.97, 3.13], "at_300_k_w_per_m_k": 1.1, "at_high_temperature_w_per_m_k": 1.3}, "thermodynamics": {"method": "Our harmonic sums over the same r²SCAN+rVV10 modes of our DFT code, at constant volume.", "known_error": "They weren't checked against measurements. They leave out anharmonicity, expansion, the glass transition and the configurational entropy.", "heat_capacity_j_per_g_k": {"100 K": 0.197, "150 K": 0.314, "200 K": 0.408, "250 K": 0.479, "300 K": 0.532, "400 K": 0.603, "500 K": 0.645, "600 K": 0.671}, "vibrational_entropy_at_300_k_j_per_k_and_mole_of_atoms": 17.4, "zero_point_energy_mev_per_atom": 76.2}, "vibrations": {"method": "Our sums over the same harmonic r²SCAN+rVV10 modes and Allen–Feldman diffusivities of our DFT code, with the cells pooled. A participation ratio is 1 where all atoms share a mode's energy equally.", "known_error": "They weren't checked against measurements. In four cells of various glasses, VASP's wavenumbers agreed within about 5 cm⁻¹ (root mean square). So small a cell describes the lowest band poorly, and overstates a localised mode's participation ratio.", "columns": ["per cent of the modes", "their mean diffusivity in mm²/s", "per cent of the conductivity at 300 K", "their mean participation ratio at Γ", "per cent of the infrared intensity at Γ, by the Born charges of every cell"], "by_wavenumber_per_cm": {"0 to 100": [6.1, 0.691, 14.6, 0.23, 0.7], "100 to 200": [15.5, 0.455, 23.7, 0.39, 4.2], "200 to 300": [17.2, 0.402, 21.6, 0.45, 12.4], "300 to 400": [15.4, 0.359, 15.5, 0.45, 19.1], "400 to 500": [14.0, 0.308, 10.5, 0.39, 20.1], "500 to 600": [10.8, 0.286, 6.3, 0.34, 15.6], "600 to 700": [7.5, 0.286, 3.6, 0.29, 11.2], "700 to 800": [5.1, 0.344, 2.3, 0.27, 5.5], "800 to 900": [4.4, 0.312, 1.4, 0.18, 5.7], "900 to 1000": [2.8, 0.196, 0.4, 0.1, 3.5], "1000 to 1100": [1.2, 0.101, 0.1, 0.04, 1.9]}}, "dielectric_response": {"method": "Perturbation theory in r²SCAN+rVV10 by our DFT code, on a shifted 2×2×2 mesh, with the ions' part from the harmonic modes at Γ. One soft mode can dominate that part in a cell, so these are medians over every cell.", "known_error": "These weren't themselves checked against measurements. In 356 oxide cells both constants were a median 2% above those of a method in VASP, whose static constant erred by about 25% against measured oxides. That one was 1.6 to 1.8 times too high for five of nine films with much La or Zr, and only 0.4 to 0.6 of the four highest measured constants, those of Nb₂O₅, SrTa₂O₆, LaLuO₃ and a bismuth borate.", "electronic_dielectric_constant": 4.99, "static_dielectric_constant": 24.0, "mean_born_charges_e": {"Hf": 5.39, "Nb": 6.09, "O": -2.53, "Si": 4.01, "Ti": 5.2}}, "run_times": ["r²SCAN+rVV10 relaxation, perturbation theory with a field and Allen–Feldman sums in our DFT code, 6 runs (98 to 101 atoms): 504 to 674 s each on 16 vCPUs (AMD EPYC)."]}